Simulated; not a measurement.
{"formula": "FrHgCmSe3", "space_group": "Cmcm", "property": "electric field gradients and quadrupole couplings", "method": {"name": "r²SCAN+rVV10", "program": "dft", "known_error": "These runs use the DFT code's usual PAW data, as the ground state did."}, "notes": ["The gradients are for atoms at rest. Vzz is the tensor's principal value of largest size. A coupling is the size of eQVzz/h, for the isotope's tabulated quadrupole moment Q (Stone, IAEA, INDC(NDS)-0833, 2021). A site's number counts its element's sites in the structure's order.", "Spin–orbit coupling is left out, which can move the gradients at and beside Hg and Cm. In our tests it moved some heavy elements' by next to nothing, and Bi's in Bi₂Se₃ by over half.", "We haven't compared a gradient at Fr and Hg with measurement, so the known error doesn't cover it.", "The gradients are those of the magnetic state, whose order, uneven filling of the orbitals or slight distortion can give a site a gradient or an asymmetry that the structure's symmetry forbids. Where it makes a site's atoms differ, the largest is given. An NQR line leaves out the hyperfine field of that order, which would split it.", "The remaining notes are on the crystal's structure and ground state.", "Nearly all the compounds of Cm and Fr from which the hull is built are copies of like elements' compounds, so a missing competing phase is likelier than usual.", "The gap in r²SCAN+rVV10 is typically 20 to 30% too narrow, by our tests.", "With spin–orbit coupling a gap in r²SCAN+rVV10 is usually too narrow, so it needn't be nearer the real one than the gap without.", "r²SCAN+rVV10 can choose the wrong magnetic order, or give one to a crystal that really has none."], "caution": "The crystal's structure or ground state is in some doubt; see the notes after the results.", "values": {"sites": {"Fr": {"Vzz_1e21_V_per_m2": 13.3, "asymmetry": 0.08}, "Hg": {"Vzz_1e21_V_per_m2": -19.6, "asymmetry": 0.22, "Vzz_axis": "along c", "isotope": "201Hg", "quadrupole_coupling_size_MHz": 183, "highest_NQR_line_MHz": 92.4}, "Cm": {"Vzz_1e21_V_per_m2": null}, "Se1": {"Vzz_1e21_V_per_m2": -13.6, "asymmetry": 0.72}, "Se2": {"Vzz_1e21_V_per_m2": 26.2, "asymmetry": 0.06}}}, "structure": {"cell": {"a": 4.309, "b": 16.11, "c": 11.194}, "sites": [["Fr", "4c", 0, 0.2575, 0.25], ["Hg", "4c", 0, 0.548, 0.25], ["Cm", "4a", 0, 0, 0], ["Se", "4c", 0, 0.9418, 0.25], ["Se", "8f", 0, 0.3781, 0.5434]], "relaxed_in": "r²SCAN+rVV10", "starting_structure": "a guess, made by putting other elements into another crystal's structure, with its cell estimated from like compounds, by learned potentials and a fit to DFT's volumes"}, "ground_state": {"method": "r²SCAN+rVV10", "program": "dft", "energy_above_hull_meV_per_atom": 0, "magnetic_order": "antiferromagnetic"}, "notes_on_the_results": {"notes": ["In 10²¹ V/m², Vzz comes out as +14.6 (asymmetry 0.27) at Cm. That isn't given as a value, since the f shell may be partly filled, and this calculation can't be relied on for which of its orbitals are filled.", "The remaining notes are on the crystal's structure and ground state.", "The ground state's band edges weren't searched for again with spin–orbit coupling, so its gap with that may be too wide."]}, "run_times": {"this_property": ["r²SCAN+rVV10 single point with electric field gradients (24 atoms, 72 k-points, spin-polarised): 89 s on 16 vCPUs (Intel Xeon)."]}}